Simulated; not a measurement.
{"formula": "SiS2", "space_group": "P-3m1", "property": "effective masses", "method": {"name": "r²SCAN+rVV10 without spin–orbit coupling or phonons, as the bare bands' conductivity masses, averaged over each edge's carriers at 300 K", "program": "The DFT code and BoltzTraP2 26.3.1", "known_error": "In our tests against HSE06 with spin–orbit coupling, r²SCAN's mean masses were 8% off for the electrons of 12 semiconductors and 13% off for the holes of nine, which were mostly too light."}, "notes": ["A carrier's mass is the harmonic mean over directions.", "The distance to the next band is the least at one k-point, among the states within 0.1 eV of the edge.", "Coordinates of k are in the reciprocal axes of the conventional cell.", "The remaining notes are on the crystal's structure and ground state.", "The gap in r²SCAN+rVV10 is typically 20 to 30% too narrow, by our tests."], "caution": "The crystal's structure or ground state is in some doubt; see the notes after the results.", "structure": {"cell": {"a": 3.281, "c": 5.894}, "sites": [["Si", "1a", 0, 0, 0], ["S", "2d", "1/3", "2/3", 0.2229]], "relaxed_in": "r²SCAN+rVV10", "starting_structure": "a calculated one from the Open Quantum Materials Database"}, "values": {"electron_mass_mₑ": 0.39, "electron_masses_by_direction_mₑ": {"in the ab plane": 0.27, "along c": 4.3}, "electron_density_of_states_mass_mₑ": 2.4, "effective_density_of_conduction_states_at_300_K_per_cm3": 9.1e+19, "conduction_bottom_at": "near k = (0, 0.49, 0.18)", "distance_to_the_next_conduction_band_eV": 3.51, "hole_mass_mₑ": 0.59, "hole_masses_by_direction_mₑ": {"in the ab plane": 0.41, "along c": 4.4}, "hole_density_of_states_mass_mₑ": 4.0, "effective_density_of_valence_states_at_300_K_per_cm3": 2e+20, "valence_top_at": "near k = (0.15, 0, 0.07)", "distance_to_the_next_valence_band_eV": 0.1}, "ground_state": {"method": "r²SCAN+rVV10", "program": "dft", "energy_above_hull_meV_per_atom": 98, "magnetic_order": "none"}, "notes_on_the_results": {"notes": ["The remaining notes are on the crystal's structure and ground state.", "The crystal lies 98 meV per atom above another structure of this formula, one from the Materials Project in space group P2_1/c."]}, "run_times": {"this_property": ["r²SCAN+rVV10 single point with band energies, 6 runs (3 atoms, 196 k-points): from 4 s (bands at 2 k-points) to 7 s (bands at 320 k-points) on 4 vCPUs (AMD EPYC), summing to 34 s.", "BoltzTraP2, band interpolation and Boltzmann transport (3 atoms, 4 bands, 615 irreducible k-points): 12 s on 4 vCPUs (Intel Xeon).", "Together these used 3.1 vCPU-minutes."]}}